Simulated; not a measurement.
{"material": "amorphous SiO₂/largely crystalline HfO₂ with an oxide layer of 75% Dy and 25% Ce", "family": "dipole layers between amorphous silica and largely crystalline hafnia", "design": {"dopant": "Ce", "codopant": "Dy", "share": 75}, "added_cations_1e14_per_cm2": {"Ce": 1.81, "Dy": 5.44}, "method": "Learned potentials made this structure. NEP89 quenched the two films, and PET-MAD relaxed them, and then, with every mass set to 25 u, melted the middle of the stack at 5000 K, held it at 3200 K for 4.5 ps, cooled it to 1400 K in 9 ps and then to 100 K, and relaxed it. r²SCAN in our DFT code at 500 eV (PAW, Γ point, dipole correction) then relaxed it for up to 12 steps, towards 0.12 eV/Å. Atoms tagged 0 stayed where the potentials put them, and those tagged 2 moved as one body. The undoped stacks' and crystalline oxides' values were calculated beforehand in our DFT code, with the same PAW files. A threshold shift is the vacuum step of a blank, which is the same stack with a layer of HfO₂, less this stack's. The learned potential is poor for open 4f shells, so it melted Y in place of Dy, and only the DFT relaxation tells the two apart. There Dy is trivalent, with its 4f electrons held in the core, so their levels are left out of the gap.", "check_against_measurements": "This method missed its check: for six elements, differences between mean shifts were 0.32 V off, where 0.25 was allowed and predicting no change gives 0.44. That supports a large change's direction, and not its size. The other quantities are unchecked. No measured shift was compared for Ce. Measured with Dy alone, in other stacks: about −0.25 V from a 1 nm cap, of which an unknown share reached the interface (Van Elshocht et al., Journal of Vacuum Science and Technology B 27, 209, 2009).", "limits": "There is no silicon channel, gate metal or fixed charge, and the layer was put at the interface by hand. The potentials have no explicit long-range electrostatics. PET-MAD's energies favour large dipoles more than r²SCAN's do, so it probably exaggerates differences between layers. The slab's free faces can set its gap. The melt's height is fixed by an assumed volume for each oxide, which the added thickness mostly repeats.", "note": "This is one small glass. Its step scatters from glass to glass by 0.6 to 1.2 V, depending on the layer, so only the mean of many is a prediction. A state's shares are as our DFT code divides it among the atoms, and another division would give other shares.", "caution": "Some of these results are doubtful; see the notes after them.", "zero_of_the_shifts": "The blank only adds HfO₂ to HfO₂, which should shift nothing, yet its vacuum step lies 0.26 ± 0.05 V from that of the stack with no layer, for an unknown cause. So the zero of these shifts is unsure by about that much, and those from the blank were mostly more negative than the measured ones.", "threshold_shift_of_all_cells_V": {"mean": -0.515, "standard_error": 0.065, "cells": 123, "mean_from_the_stack_with_no_layer": -0.246}, "r2SCAN": {"vacuum_step_hafnia_less_silica_eV": -0.585, "slab_gap_eV": 1.786, "highest_filled_state_shares": {"O": 0.95, "Si": 0.0, "Hf": 0.03, "Dy": 0.0, "Ce": 0.01}, "lowest_empty_state_shares": {"O": 0.03, "Si": 0.0, "Hf": 0.0, "Dy": 0.0, "Ce": 0.97}, "threshold_shift_V": -0.83, "largest_force_left_eV_per_angstrom": 0.082, "dopants": {"Ce": {"effective_coordination_number": 2.68, "oxygen_bond_angstrom": 2.074, "share_of_its_oxygens_on_Si": 0.17, "share_of_its_oxygens_on_Hf": 0.5}, "Dy": {"effective_coordination_number": 5.1, "oxygen_bond_angstrom": 2.234, "share_of_its_oxygens_on_Si": 0.37, "share_of_its_oxygens_on_Hf": 0.57}}, "Si_O_Si_bridges": 44, "oxygens_on_one_Si": 8, "O_O_bonds": 0}, "structure_from_the_learned_potentials": {"cell_angstrom": [10.5, 10.5, 29.0], "elements": "O O O O O Si Si O Si Si Si O Si Si O O O Si O Si Si O O Si Si Si O O O O O Si O O O O O O O O Si O O O Si O O O O O O O O Si O O O Si Si O Si Si Si O Si O Si O O O O O Hf O O O Hf O Hf O O O O O O O Hf O O O Hf Hf O O O O Hf O O O O O O Hf Hf O Hf O Hf O O Hf O O Hf Hf O O Hf O Hf O Hf O Hf O Hf O O Hf O Hf O O Hf O O O O O O O Hf Hf Dy O O O O O Dy Dy O O Ce Ce O O Dy O O Dy Dy O O", "tags": "101011000000111100101101001100010011001110100001010111001011010010110110211222221212112212212221212111111112222111222112211211122212121221211211111111111111111111111", "positions_angstrom": [[9.44, 7.284, 10.142], [6.463, 9.793, 5.172], [8.458, 5.998, 12.291], [7.145, 3.904, 5.552], [6.858, 3.822, 17.905], [9.265, 0.771, 8.884], [5.062, 9.721, 6.01], [4.737, 3.018, 6.096], [2.286, 0.317, 6.089], [1.471, 7.931, 7.358], [6.609, 5.971, 8.445], [3.157, 4.156, 7.826], [2.328, 5.029, 12.042], [8.527, 6.051, 10.675], [1.167, 8.134, 8.961], [3.898, 4.757, 12.427], [5.326, 6.929, 8.07], [5.747, 4.28, 6.287], [5.919, 6.062, 16.707], [3.699, 2.698, 7.285], [0.008, 8.502, 10.036], [4.845, 2.785, 11.003], [3.79, 0.089, 5.453], [5.093, 3.651, 12.343], [8.681, 3.822, 6.12], [6.807, 9.943, 8.439], [9.828, 9.96, 9.682], [3.4, 8.73, 11.891], [4.597, 8.189, 5.9], [6.177, 4.528, 7.838], [0.676, 4.201, 8.464], [3.911, 1.932, 10.021], [8.748, 3.639, 7.74], [8.982, 10.395, 5.232], [1.289, 4.031, 12.761], [7.037, 6.057, 9.995], [1.889, 9.407, 6.801], [8.011, 6.479, 7.724], [9.788, 2.163, 9.665], [7.666, 0.846, 8.666], [2.154, 4.074, 9.146], [4.516, 2.015, 8.504], [3.774, 0.472, 10.697], [9.978, 0.842, 7.449], [9.97, 1.032, 5.833], [5.452, 10.163, 7.549], [8.366, 7.775, 5.41], [2.416, 2.607, 9.85], [2.732, 6.909, 7.106], [0.687, 8.672, 11.526], [0.962, 0.732, 5.225], [10.041, 0.785, 13.725], [5.753, 10.109, 12.296], [2.002, 8.161, 12.458], [9.45, 2.54, 5.473], [2.49, 1.681, 6.963], [7.91, 0.954, 11.453], [7.912, 9.303, 5.751], [7.205, 9.998, 11.479], [6.706, 9.405, 9.961], [9.066, 6.73, 6.464], [7.754, 4.753, 13.15], [4.341, 6.862, 6.761], [4.889, 5.607, 5.856], [4.126, 10.177, 12.093], [9.337, 5.275, 5.782], [9.734, 3.695, 8.994], [3.821, 7.724, 18.145], [0.046, 7.358, 6.794], [2.274, 5.108, 10.373], [9.221, 4.609, 10.223], [7.828, 9.237, 7.384], [9.521, 9.448, 22.288], [1.522, 5.885, 19.819], [6.749, 2.447, 20.022], [0.134, 0.699, 22.009], [6.852, 7.698, 23.379], [5.701, 2.448, 23.819], [4.262, 2.447, 22.299], [2.893, 9.44, 23.761], [8.937, 7.187, 17.929], [0.449, 5.949, 23.824], [1.986, 1.835, 15.29], [5.702, 5.952, 23.819], [9.048, 0.895, 17.898], [9.316, 2.391, 20.064], [6.853, 4.199, 23.384], [2.892, 5.943, 23.772], [1.391, 9.477, 19.894], [0.134, 4.197, 22.012], [9.518, 2.449, 22.291], [2.48, 7.736, 19.687], [2.856, 0.697, 21.814], [5.382, 4.197, 22.003], [2.893, 2.439, 23.778], [3.981, 5.985, 20.197], [9.52, 5.949, 22.287], [4.028, 2.511, 20.148], [0.449, 2.446, 23.828], [1.396, 4.132, 17.921], [8.888, 9.426, 19.96], [3.819, 0.849, 18.217], [6.306, 8.148, 18.756], [5.332, 2.412, 18.478], [0.19, 5.893, 18.194], [9.318, 4.272, 18.267], [9.281, 0.974, 15.721], [5.383, 7.695, 21.993], [4.264, 5.945, 22.298], [2.859, 7.685, 21.813], [8.14, 2.452, 23.756], [7.994, 7.498, 19.676], [6.766, 5.828, 19.775], [7.558, 0.434, 15.085], [1.601, 7.694, 23.398], [1.6, 4.194, 23.404], [8.109, 4.198, 21.8], [3.013, 4.807, 15.377], [5.206, 6.269, 18.54], [8.109, 0.703, 21.799], [6.85, 0.699, 23.382], [1.531, 8.792, 13.866], [2.491, 0.717, 19.697], [8.14, 9.449, 23.749], [2.708, 4.204, 19.629], [1.486, 2.508, 19.875], [7.96, 0.819, 19.642], [2.857, 4.186, 21.82], [0.45, 9.446, 23.826], [4.266, 9.445, 22.29], [4.421, 9.876, 16.146], [1.602, 0.695, 23.4], [10.057, 2.731, 16.235], [0.137, 7.699, 22.004], [7.908, 4.123, 19.687], [5.702, 9.448, 23.812], [8.141, 5.952, 23.751], [6.356, 0.454, 18.492], [8.111, 7.696, 21.797], [3.972, 9.487, 20.078], [9.323, 5.95, 20.178], [5.38, 0.699, 21.997], [0.096, 2.53, 18.31], [4.881, 9.56, 18.137], [5.512, 0.868, 14.763], [1.993, 6.562, 12.487], [5.214, 2.319, 16.399], [8.182, 8.992, 12.258], [7.173, 5.145, 14.59], [8.852, 3.593, 13.365], [1.017, 4.024, 15.113], [9.809, 9.148, 13.643], [5.15, 2.854, 13.742], [10.292, 9.747, 15.893], [4.877, 4.345, 15.683], [2.304, 10.488, 15.498], [1.17, 0.761, 17.976], [6.551, 4.322, 12.139], [8.099, 5.312, 16.556], [4.235, 4.316, 18.197], [10.301, 5.602, 16.146], [10.405, 9.408, 18.167], [9.572, 2.121, 12.098], [1.163, 7.662, 18.047], [3.647, 0.3, 13.497]]}, "structure_after_r2SCAN": {"cell_angstrom": [10.5, 10.5, 29.0], "elements": "O O O O O Si Si O Si Si Si O Si Si O O O Si O Si Si O O Si Si Si O O O O O Si O O O O O O O O Si O O O Si O O O O O O O O Si O O O Si Si O Si Si Si O Si O Si O O O O O Hf O O O Hf O Hf O O O O O O O Hf O O O Hf Hf O O O O Hf O O O O O O Hf Hf O Hf O Hf O O Hf O O Hf Hf O O Hf O Hf O Hf O Hf O Hf O O Hf O Hf O O Hf O O O O O O O Hf Hf Dy O O O O O Dy Dy O O Ce Ce O O Dy O O Dy Dy O O", "tags": "101011000000111100101101001100010011001110100001010111001011010010110110211222221212112212212221212111111112222111222112211211122212121221211211111111111111111111111", "positions_angstrom": [[9.418, 7.322, 10.086], [6.463, 9.793, 5.172], [8.413, 6.038, 12.234], [7.145, 3.904, 5.552], [6.33, 3.922, 17.509], [9.247, 0.784, 8.873], [5.062, 9.721, 6.01], [4.737, 3.018, 6.096], [2.286, 0.317, 6.089], [1.471, 7.931, 7.358], [6.609, 5.971, 8.445], [3.157, 4.156, 7.826], [2.285, 5.055, 11.972], [8.517, 6.094, 10.627], [1.165, 8.156, 8.952], [3.87, 4.787, 12.387], [5.326, 6.929, 8.07], [5.747, 4.28, 6.287], [5.401, 6.168, 16.306], [3.699, 2.698, 7.285], [-0.004, 8.526, 10.008], [4.729, 2.748, 10.935], [3.79, 0.089, 5.453], [5.067, 3.678, 12.186], [8.681, 3.822, 6.12], [6.807, 9.943, 8.439], [9.812, 9.979, 9.671], [3.335, 8.708, 11.868], [4.597, 8.189, 5.9], [6.177, 4.528, 7.838], [0.676, 4.201, 8.464], [3.814, 1.89, 9.96], [8.748, 3.639, 7.74], [8.982, 10.395, 5.232], [1.185, 4.042, 12.549], [7.019, 6.1, 9.984], [1.889, 9.407, 6.801], [8.011, 6.479, 7.724], [9.763, 2.179, 9.65], [7.655, 0.855, 8.638], [2.151, 4.082, 9.126], [4.516, 2.015, 8.504], [3.648, 0.402, 10.537], [9.978, 0.842, 7.449], [9.97, 1.032, 5.833], [5.452, 10.163, 7.549], [8.366, 7.775, 5.41], [2.341, 2.593, 9.79], [2.732, 6.909, 7.106], [0.636, 8.676, 11.507], [0.962, 0.732, 5.225], [9.951, 0.739, 13.551], [5.599, 10.192, 12.227], [1.938, 8.166, 12.463], [9.45, 2.54, 5.473], [2.49, 1.681, 6.963], [7.826, 0.953, 11.394], [7.912, 9.303, 5.751], [7.089, 10.018, 11.474], [6.652, 9.412, 9.947], [9.066, 6.73, 6.464], [7.653, 4.767, 12.992], [4.341, 6.862, 6.761], [4.889, 5.607, 5.856], [3.974, 10.199, 11.981], [9.337, 5.275, 5.782], [9.732, 3.711, 8.988], [3.317, 7.836, 17.764], [0.046, 7.358, 6.794], [2.331, 5.145, 10.309], [9.208, 4.652, 10.184], [7.828, 9.237, 7.384], [8.983, 9.558, 21.9], [1.007, 5.983, 19.464], [6.228, 2.561, 19.644], [-0.404, 0.808, 21.62], [6.315, 7.808, 22.991], [5.164, 2.558, 23.43], [3.724, 2.556, 21.91], [2.355, 9.55, 23.372], [8.453, 7.345, 17.576], [-0.089, 6.058, 23.436], [1.754, 2.124, 15.039], [5.164, 6.061, 23.43], [8.575, 0.992, 17.56], [8.788, 2.513, 19.69], [6.316, 4.309, 22.996], [2.354, 6.053, 23.384], [0.896, 9.581, 19.537], [-0.403, 4.306, 21.623], [8.981, 2.558, 21.903], [1.983, 7.827, 19.313], [2.318, 0.806, 21.425], [4.844, 4.306, 21.614], [2.355, 2.549, 23.389], [3.464, 6.1, 19.801], [8.982, 6.058, 21.899], [3.492, 2.579, 19.744], [-0.088, 2.556, 23.44], [0.894, 4.257, 17.549], [8.36, 9.537, 19.603], [3.267, 0.898, 17.782], [5.81, 8.234, 18.372], [4.814, 2.518, 18.104], [-0.31, 6.012, 17.843], [8.808, 4.376, 17.881], [8.977, 1.008, 15.434], [4.845, 7.804, 21.605], [3.727, 6.054, 21.91], [2.321, 7.794, 21.424], [7.603, 2.562, 23.368], [7.476, 7.607, 19.31], [6.261, 5.926, 19.342], [7.29, 0.593, 14.716], [1.064, 7.804, 23.009], [1.062, 4.303, 23.016], [7.572, 4.308, 21.411], [2.554, 5.024, 15.08], [4.682, 6.36, 18.137], [7.571, 0.812, 21.411], [6.312, 0.809, 22.993], [1.452, 8.812, 13.85], [1.98, 0.823, 19.315], [7.603, 9.559, 23.361], [2.194, 4.312, 19.245], [0.969, 2.614, 19.499], [7.45, 0.935, 19.274], [2.319, 4.296, 21.432], [-0.087, 9.556, 23.437], [3.728, 9.554, 21.902], [4.08, 9.934, 15.82], [1.064, 0.804, 23.011], [9.707, 2.784, 15.908], [-0.4, 7.809, 21.615], [7.388, 4.219, 19.303], [5.164, 9.558, 23.423], [7.604, 6.062, 23.363], [5.85, 0.562, 18.134], [7.574, 7.806, 21.408], [3.474, 9.601, 19.71], [8.801, 6.057, 19.786], [4.842, 0.808, 21.608], [-0.407, 2.648, 17.959], [4.416, 9.637, 17.816], [5.24, 0.924, 14.538], [1.921, 6.567, 12.452], [4.663, 2.374, 16.073], [8.013, 8.975, 12.252], [6.859, 5.169, 14.31], [8.803, 3.667, 13.28], [0.557, 4.19, 14.831], [9.726, 9.072, 13.552], [5.123, 2.898, 13.573], [9.872, 9.722, 15.661], [4.395, 4.425, 15.296], [2.047, 10.782, 15.365], [0.675, 0.858, 17.585], [6.549, 4.263, 11.893], [7.584, 5.502, 16.282], [3.728, 4.414, 17.828], [9.8, 5.755, 15.796], [9.902, 9.48, 17.874], [9.483, 2.13, 12.015], [0.678, 7.758, 17.697], [3.388, 0.451, 13.271]]}, "notes_on_the_results": {"known_limit": "Where our DFT code holds a lanthanide's 4f shell in the core, it uses pslibrary's PAW files with an added f projector. That projector was set by agreement with VASP, so a repeat in VASP isn't wholly independent. "}, "run_times": ["melt and quench of 2 cells with the learned potential PET-MAD, 64 runs (165 atoms): 2,135 to 6,013 s each on 4 vCPUs (AMD EPYC, Intel Xeon).", "r²SCAN relaxation in our DFT code, 128 runs (165 atoms): 300 to 4,334 s each on 16 vCPUs (AMD EPYC, Intel Xeon).", "HSE06 single point in our DFT code, 4 runs (165 atoms): 596 to 1,143 s each on 16 vCPUs (AMD EPYC, Intel Xeon)."]}